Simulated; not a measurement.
{"formula": "Ca3MgIn12", "space_group": "P4/mmm", "property": "relaxed structure and formation energy", "method": {"name": "r²SCAN", "program": "dft", "known_error": "On alloys and other crystals with few anions or none in our tests, it missed measured formation enthalpies by 0.05 eV per atom and volumes by 1.5% on average. Its competing phases and elements may have used any of our builds. Put on one zero, their energies agreed within 0.13 meV per atom in nine of ten, but about one magnetic run in fifty ended in another state."}, "notes": ["A learned potential took the relaxation's first steps, and DFT finished it. No distortion of lower symmetry was looked for, except any that an order of spins or orbitals brings, so the crystal may be unstable against one.", "The hull is built from a list of measured and predicted phases of these elements, in the same method. Most of those were relaxed by a learned potential and then loosely by DFT, which in a few left the potential's cell as it was.", "The states at the Fermi level are averaged over about 0.1 eV.", "A label such as Ca1 counts that element's sites, in the structure's order.", "The formation energy is relative to fcc Ca, hcp Mg and tetragonal In.", "Our list of phases has no other structure of this formula, so none was compared."], "structure": {"cell": {"a": 4.663, "c": 18.652}, "sites": [["Ca", "1a", 0, 0, 0], ["Ca", "2g", 0, 0, 0.2548], ["Mg", "1b", 0, 0, 0.5], ["In", "1c", 0.5, 0.5, 0], ["In", "1d", 0.5, 0.5, 0.5], ["In", "2h", 0.5, 0.5, 0.2482], ["In", "4i", 0, 0.5, 0.1268], ["In", "4i", 0, 0.5, 0.382]], "relaxed_in": "r²SCAN", "before_relaxation": {"source": "a calculated one from the Alexandria database", "space_group": "P4/mmm", "cell": {"a": 4.762, "c": 18.382}, "sites": [["Ca", "1a", 0, 0, 0], ["Ca", "2g", 0, 0, 0.2539], ["Mg", "1b", 0, 0, 0.5], ["In", "1c", 0.5, 0.5, 0], ["In", "1d", 0.5, 0.5, 0.5], ["In", "2h", 0.5, 0.5, 0.2511], ["In", "4i", 0, 0.5, 0.1266], ["In", "4i", 0, 0.5, 0.3821]]}}, "values": {"formation_energy_eV_per_atom": -0.328, "energy_above_hull_meV_per_atom": 27, "cohesive_energy_eV_per_atom": 2.62, "band_gap_eV": 0.0, "states_at_fermi_level_per_eV_per_atom": 0.39, "unenhanced_sommerfeld_coefficient_mJ_per_K2_per_mol_of_atoms": 0.91, "density_g_per_cm3": 6.23, "volume_Å3_per_atom": 25.34, "magnetic_order": "none", "dimensions_of_bonding": 3, "is_polar": false, "nearest_neighbours_Å": {"In–In": 3.21, "Mg–In": 3.21, "Ca–In": 3.3}, "neighbours": {"Ca1 and Ca2": "12 In at 3.30 to 3.34 Å [cuboctahedron]", "Mg": "12 In (8 at 3.21 and 4 at 3.30 Å) [cuboctahedron]", "In1 and In3": "4 Ca at 3.30 Å and 8 In at 3.25 to 3.42 Å [cuboctahedron]", "In2": "8 In at 3.21 Å and 4 Mg at 3.30 Å [cuboctahedron]", "In4": "8 In (2 at 3.25, 4 at 3.30 and 2 at 3.32 Å) and 4 Ca (2 at 3.32 and 2 at 3.34 Å) [cuboctahedron]", "In5": "2 Mg at 3.21 Å, 8 In (2 at 3.21, 4 at 3.30 and 2 at 3.42 Å) and 2 Ca at 3.33 Å [cuboctahedron]"}, "lowest_mixture_of_other_formulas": [{"formula": "CaIn2", "space_group": "P6_3/mmc", "share_of_atoms": 0.562, "formation_energy_eV_per_atom": -0.594, "structure_is_from": "the Materials Project"}, {"formula": "Mg2In5", "space_group": "P4/mbm", "share_of_atoms": 0.219, "formation_energy_eV_per_atom": -0.096, "structure_is_by_analogy": true}, {"formula": "In", "share_of_atoms": 0.219}], "energy_above_that_mixture_meV_per_atom": 27}, "notes_on_the_results": {"notes": ["The relaxed crystal is itself among the listed phases, one from Alexandria.", "No moments survive from a start with parallel spins."]}, "run_times": {"relaxation_and_ground_state": ["The learned potential PET-MAD, first guess at the structure, which DFT may not use (16 atoms): 11 s on 4 vCPUs (AMD EPYC).", "r²SCAN single point, 3 runs (16 atoms): from 14 s (98 k-points, light settings) to 31 s (98 k-points, spin-polarised, light settings) on 4 vCPUs (AMD EPYC), summing to 67 s.", "r²SCAN single point (16 atoms, 588 k-points): 17 s on 16 vCPUs (AMD EPYC).", "r²SCAN relaxation, 2 runs (16 atoms, 5 steps): 10 s (98 k-points) and 30 s (588 k-points) on 16 vCPUs (AMD EPYC).", "r²SCAN single point with band energies (16 atoms, 144 k-points, bands at 70 k-points): 17 s on 16 vCPUs (AMD EPYC).", "Together these used 25 vCPU-minutes."]}}